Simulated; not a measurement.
{"formula": "NiInGaF6", "space_group": "P312", "property": "orbital make-up of the electronic states", "method": {"name": "r²SCAN+U (U = 2.4 eV on Ni), with Löwdin's projections of the states", "program": "our DFT code", "known_error": "In our tests on eleven compounds of Cr to Ni, VASP's U, which acts on other orbitals than our DFT code's, gave the d states 1 to 9 points more of the valence edge, in one made the lowest empty state another band's, and moved the d states' centre up by up to 0.4 eV and the anion's p down by up to 0.6 in the five where those were compared, while another choice of orbitals often changes a share by 10 to 60% of itself."}, "notes": ["Our DFT code projects the states on free atoms' orbitals, made orthogonal by Löwdin's method, and our own script averages over energy, so counts and shares are approximate.", "A shell's centre is the mean energy of the middle 80% of its filled states, over all its element's atoms, and its marks are the means around their 10% and 90% points. Its count includes its share of the bonds, so a formally empty shell has one too.", "What a shell has below the lowest energy that is counted, as in the 2s bands of N, O and F, is left out, so its count can be short.", "Energies are from the valence-band top, and states are counted down to −12 eV, or −17 for In 5s and Ga 4s. A shell may have gaps between its marks, so its centre is a mean and needn't be a level. Weight in a distant band can pull a mark far out, and the centre too.", "The U lowers the filled states of the shell that it acts on and raises the empty ones, so these figures depend on its size.", "The shares of the highest filled and the lowest empty state are means over any states that are degenerate with them. Those within 0.3 eV can differ, since a flatter band nearby can outweigh that state.", "The rest of the states lies in shells that aren't named, such as most elements' outer s, or in no orbital, as between the atoms. Most metals' empty p shells aren't projected on, so their neighbours' counts and shares take in part of that weight.", "These states are calculated without spin–orbit coupling, which would split In 5p.", "The remaining notes are on the crystal's structure and ground state.", "In our tests on five chlorides and bromides, the gap in r²SCAN with a U was up to 1.5 eV too narrow. We have tested no fluoride, whose gap may be several eV too narrow.", "r²SCAN+U can choose the wrong magnetic order, or give one to a crystal that really has none."], "caution": "The crystal's structure or ground state is in some doubt; see the notes after the results.", "values": {"filled_shells": {"Ni 3d": {"electrons_per_atom": 8.1, "centre_eV": -3.18, "lower_mark_eV": -6.3, "upper_mark_eV": -1.9}, "In 5s": {"electrons_per_atom": 1.9, "centre_eV": -0.9, "lower_mark_eV": -4.9, "upper_mark_eV": -0.2}, "In 5p": {"electrons_per_atom": 0.3, "centre_eV": -4.55, "lower_mark_eV": -6.2, "upper_mark_eV": -2.4}, "Ga 4s": {"electrons_per_atom": 0.4, "centre_eV": -7.68, "lower_mark_eV": -7.8, "upper_mark_eV": -6.3}, "Ga 4p": {"electrons_per_atom": 0.6, "centre_eV": -5.67, "lower_mark_eV": -6.4, "upper_mark_eV": -2.6}, "F 2p": {"electrons_per_atom": 5.6, "centre_eV": -4.54, "lower_mark_eV": -6.4, "upper_mark_eV": -3.0}}, "shares_within_0.3_eV_of_the_valence_band_top_percent": {"In 5s": 74, "F 2p": 20, "Ni 3d": 2, "Ga 4p": 1, "the rest": 2}, "shares_within_0.3_eV_of_the_conduction_band_bottom_percent": {"Ni 3d": 85, "F 2p": 8, "In 5p": 4, "Ga 4p": 1, "the rest": 2}, "shares_of_the_highest_filled_state_percent": {"In 5s": 73, "F 2p": 24, "Ni 3d": 2, "the rest": 1}, "shares_of_the_lowest_empty_state_percent": {"Ni 3d": 77, "In 5p": 12, "F 2p": 4, "Ga 4p": 2, "Ga 4s": 1, "the rest": 3}, "other_spins_edge_below_the_valence_band_top_eV": 0.09, "other_spins_edge_above_the_conduction_band_bottom_eV": 0.37, "top_and_bottom_have_opposite_spins": true}, "structure": {"cell": {"a": 5.212, "c": 6.013}, "sites": [["Ni", "1a", 0, 0, 0], ["In", "1d", "1/3", "2/3", 0.5], ["Ga", "1e", "2/3", "1/3", 0], ["F", "6l", 0.3492, 0.0475, 0.8231]], "relaxed_in": "r²SCAN+U (U = 2.4 eV on Ni)", "starting_structure": "a calculated one from the Alexandria database"}, "ground_state": {"method": "r²SCAN+U", "program": "our DFT code", "energy_above_hull_meV_per_atom": 99, "magnetic_order": "ferromagnetic", "kind_of_order_is_decided_in_this_method": false}, "notes_on_the_results": {"notes": ["The remaining notes are on the crystal's structure and ground state.", "The lowest calculated mixture of competing phases rests on the fitted energy of Ni, with which that metal's compounds are usually off by 0.1 eV for each of its atoms, and seldom by over 0.3. Alloys and other metal-rich compounds of Ni are left out in r²SCAN+U, and one of them might lower the mixture.", "The magnetic order is undecided, since the lowest states are too close to rank with confidence.", "The gap depends on the order: in r²SCAN+U and on the same k-points, another state, with opposed spins and no net moment, has a gap that is 0.16 eV wider."]}, "run_times": {"this_property": ["Our DFT code, r²SCAN+U single point with density of states (9 atoms, 144 k-points, 1,296-point k-mesh for the density of states, spin-polarised): 24 s on 16 vCPUs (AMD EPYC)."]}}